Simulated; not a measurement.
{"formula": "Hf2ON2", "space_group": "P1", "property": "spin–orbit splittings at the band edges", "method": {"name": "r²SCAN with spin–orbit coupling", "program": "dft", "known_error": "In our tests on 11 semiconductors with no atom heavier than tellurium, r²SCAN's split-off energies were typically 5% under the measured ones (in Carrier and Wei, arXiv:cond-mat/0403409), while its gaps are usually too narrow, and its spin splittings have had only one test against measurement (Sakano et al., arXiv:1205.3005)."}, "notes": ["The bands, and so the gap, were made self-consistent with spin–orbit coupling, with no atom moved.", "Coordinates of k are in the reciprocal axes of the conventional cell.", "The remaining notes are on the crystal's structure and ground state.", "The gap in r²SCAN is typically 20 to 30% too narrow, by our tests."], "values": {"r²SCAN_gap_without_the_coupling_eV": 2.44, "r²SCAN_gap_with_the_coupling_eV": 2.42, "valence_top_at": "near k = (0.29, −0.27, 0.25)", "conduction_bottom_at": "Γ", "valence_spin_splitting_meV": 27, "conduction_spin_splitting_meV": 0, "conduction_spin_splitting_coefficient_α_eV_Å": 0.07}, "structure": {"cell": {"a": 8.692, "b": 8.697, "c": 8.7, "alpha": 109.37, "beta": 109.34, "gamma": 109.49}, "sites": [["Hf", "1a", 0, 0, 0], ["Hf", "1a", 0.0036, 0.5179, 0.5026], ["Hf", "1a", 0.0266, 0.2865, 0.7394], ["Hf", "1a", 0.2073, 0.7483, 0.9542], ["Hf", "1a", 0.2368, 0.9644, 0.6989], ["Hf", "1a", 0.2468, 0.4747, 0.213], ["Hf", "1a", 0.279, 0.247, 0.5212], ["Hf", "1a", 0.4467, 0.2072, 0.2286], ["Hf", "1a", 0.479, 0.4891, 0.9697], ["Hf", "1a", 0.4891, 0.9888, 0.4798], ["Hf", "1a", 0.5254, 0.7816, 0.7427], ["Hf", "1a", 0.7127, 0.758, 0.4595], ["Hf", "1a", 0.7366, 0.0313, 0.2706], ["Hf", "1a", 0.75, 0.5363, 0.786], ["Hf", "1a", 0.7831, 0.2551, 0.0304], ["Hf", "1a", 0.9613, 0.7106, 0.2399], ["O", "1a", 0.0248, 0.2603, 0.4729], ["O", "1a", 0.515, 0.4667, 0.23], ["O", "1a", 0.5309, 0.0499, 0.7612], ["O", "1a", 0.538, 0.2717, 0.5233], ["O", "1a", 0.7207, 0.2741, 0.2524], ["O", "1a", 0.7272, 0.7713, 0.2166], ["O", "1a", 0.771, 0.7657, 0.7174], ["O", "1a", 0.9739, 0.2244, 0.9381], ["N", "1a", 0.0355, 0.5057, 0.2595], ["N", "1a", 0.2217, 0.2407, 0.2615], ["N", "1a", 0.2239, 0.9655, 0.4418], ["N", "1a", 0.2326, 0.0178, 0.9558], ["N", "1a", 0.2501, 0.2285, 0.7573], ["N", "1a", 0.2671, 0.5458, 0.0071], ["N", "1a", 0.267, 0.7297, 0.7269], ["N", "1a", 0.4518, 0.7269, 0.4587], ["N", "1a", 0.4635, 0.9605, 0.219], ["N", "1a", 0.485, 0.5335, 0.7479], ["N", "1a", 0.7155, 0.449, 0.977], ["N", "1a", 0.7526, 0.9892, 0.0236], ["N", "1a", 0.7698, 0.0327, 0.5356], ["N", "1a", 0.9418, 0.483, 0.71], ["N", "1a", 0.9563, 0.7381, 0.5003], ["N", "1a", 0.9999, 0.7732, 0.0325]], "relaxed_in": "r²SCAN", "starting_structure": "a calculated one from the Materials Project"}, "ground_state": {"method": "r²SCAN", "program": "dft", "energy_above_hull_meV_per_atom": 1, "magnetic_order": "none"}, "notes_on_the_results": {"notes": ["Without the coupling, neither edge is a threefold level that lies clear of the other bands, so no split-off energy is given.", "Spins at the valence edge: the band's two branches lie 27 meV apart, with their spins roughly along [3 1 2]. The edge is a valley away from the k-points at which time reversal makes them meet, so it has no linear coefficient. Of such points the band comes nearest to the edge at the zone-boundary point k = (0.5, −0.5, 0.5), 15 meV lower, near which its branches part by 2αk, with α of 0.12 eV Å roughly along [0 1 3], 0.07 roughly along [0 1 0], and under 0.05 at right angles to both.", "Spins at the conduction edge: the band's two branches lie within 1 meV of each other. Near Γ they part by 2αk, with a linear coefficient α of 0.07 eV Å roughly along [1 −3 −2] and under 0.05 across it. The spins mix Rashba's pattern with Dresselhaus's. Their component along any one axis makes up at most 84% of their squared length, with each direction of k weighted by its splitting squared. Rashba's pattern makes up 24% of the spins' squared length, with the same weights."]}, "run_times": {"this_property": ["r²SCAN+SOC single point with band energies (40 atoms, 3×3×3 k-mesh, with a search for the band edges over many further k-points): 8.5 min on 16 vCPUs (AMD EPYC)."]}}